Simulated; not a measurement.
{"formula": "CaLa9Y2", "space_group": "P4/mmm", "property": "magnetic moments under pressure", "method": {"name": "r²SCAN, from cells of slightly less and more volume with the shape and atoms relaxed, at 0 K", "program": "dft", "known_error": "In our tests of r²SCAN on three strongly magnetic metals, the net moment's fall with pressure was within 12% of the measured one in two of them, but three times too small in YFe₂, and in 29 crystals whose d ln m/d ln V was 1 or more, another meta-GGA found no magnetic order in half, and typically differed by a factor of two in the rest."}, "notes": ["The remaining notes are on the crystal's structure and ground state.", "r²SCAN can give a metal moments that are too large, or that the real one lacks, and can choose the wrong order."], "structure": {"cell": {"a": 5.338, "c": 16.207}, "sites": [["Ca", "1a", 0, 0, 0], ["La", "1c", 0.5, 0.5, 0], ["La", "2e", 0, 0.5, 0.5], ["La", "2h", 0.5, 0.5, 0.3362], ["La", "4i", 0, 0.5, 0.1739], ["Y", "2g", 0, 0, 0.3352]], "relaxed_in": "r²SCAN", "starting_structure": "a calculated one from the Alexandria database"}, "values": {"log_moment_slope_with_log_volume": 1.14, "hydrostatic_bulk_modulus_GPa": 25.2}, "ground_state": {"method": "r²SCAN", "program": "dft", "energy_above_hull_meV_per_atom": 0, "magnetic_order": "antiferromagnetic"}, "notes_on_the_results": {"notes": ["With 2% less and more volume (steps of 0.02 in ln V), and the shape and atoms relaxed, in the same magnetic order, the pressure changes by +0.51 and −0.50 GPa, which is a bulk modulus of 25.2 GPa. Each 1% of volume changes a by 0.34% and c by 0.32%.", "The integral of the spin density's size, which is 0.71 μB per atom, changes by −2.38% when squeezed and by +2.18% when stretched, so d ln m/d ln V is 1.14."]}, "run_times": {"this_property": ["r²SCAN relaxation in a fixed cell, 5 runs (24 atoms, 100 k-points, spin-polarised): from 1.7 min to 2.7 min (both of those: 2 steps) on 16 vCPUs (AMD EPYC), summing to 10 min."]}}